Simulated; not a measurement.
{"formula": "Ti3CuZn2", "space_group": "P4/mmm", "property": "relaxed structure and formation energy", "method": {"name": "r²SCAN", "program": "dft", "known_error": "On alloys and other crystals with few anions or none in our tests, it missed measured formation enthalpies by 0.05 eV per atom and volumes by 1.5% on average. Its competing phases and elements may have used any of our builds. Put on one zero, their energies agreed within 0.13 meV per atom in nine of ten, but about one magnetic run in fifty ended in another state."}, "notes": ["A learned potential took the relaxation's first steps, and DFT finished it. No distortion of lower symmetry was looked for, except any that an order of spins or orbitals brings, so the crystal may be unstable against one.", "The hull is built from a list of measured and predicted phases of these elements, in the same method. Most of those were relaxed by a learned potential and then loosely by DFT, which in a few left the potential's cell as it was.", "In our tests the cohesive energies of 22 transition metals missed by 0.4 eV per atom on average, and a compound carries its elements' errors in proportion.", "The states at the Fermi level are averaged over about 0.1 eV.", "A label such as Ti1 counts that element's sites, in the structure's order.", "The formation energy is relative to ω-Ti (lower in r²SCAN than its usual form), fcc Cu and hcp Zn.", "Our list of phases has no other structure of this formula, so none was compared.", "r²SCAN can give a metal moments that are too large, or that the real one lacks, and can choose the wrong order."], "caution": "Some of these results are doubtful; see the notes after them.", "values": {"formation_energy_eV_per_atom": -0.197, "energy_above_hull_meV_per_atom": 25, "cohesive_energy_eV_per_atom": 3.68, "band_gap_eV": 0.0, "states_at_fermi_level_per_eV_per_atom": 0.56, "unenhanced_sommerfeld_coefficient_mJ_per_K2_per_mol_of_atoms": 1.33, "density_g_per_cm3": 6.24, "volume_Å3_per_atom": 14.98, "magnetic_order": "antiferromagnetic", "kind_of_order_is_decided_in_this_method": false, "net_moment_μB_per_formula_unit": 0.0, "dimensions_of_bonding": 3, "is_polar": false, "nearest_neighbours_Å": {"Ti–Cu": 2.7, "Ti–Zn": 2.77}, "neighbours": {"Ti1": "8 Zn at 2.78 Å and 4 Ti at 2.81 Å [cuboctahedron]", "Ti2": "4 Cu at 2.70 Å, 4 Zn at 2.77 Å and 4 Ti at 2.81 Å [cuboctahedron]", "Cu": "8 Ti at 2.70 Å and 4 Cu at 2.81 Å [cuboctahedron]", "Zn": "8 Ti (4 at 2.77 and 4 at 2.78 Å) and 4 Zn at 2.81 Å [cuboctahedron]"}, "shortest_distances_of_other_pairs_Å": {"Cu–Zn": 3.77}, "lowest_mixture_of_other_formulas": [{"formula": "TiZn", "space_group": "P4/mmm", "share_of_atoms": 0.667, "formation_energy_eV_per_atom": -0.263, "structure_is_by_analogy": true}, {"formula": "TiCu", "space_group": "P4/nmm", "share_of_atoms": 0.333, "formation_energy_eV_per_atom": -0.143, "structure_is_from": "the Materials Project"}], "energy_above_that_mixture_meV_per_atom": 25}, "structure": {"cell": {"a": 2.805, "c": 11.426}, "sites": [["Ti", "1a", 0, 0, 0], ["Ti", "2g", 0, 0, 0.34], ["Cu", "1d", 0.5, 0.5, 0.5], ["Zn", "2h", 0.5, 0.5, 0.1704]], "relaxed_in": "r²SCAN", "before_relaxation": {"source": "a calculated one from the Alexandria database", "space_group": "P4/mmm", "cell": {"a": 2.84, "c": 11.338}, "sites": [["Ti", "1a", 0, 0, 0], ["Ti", "2g", 0, 0, 0.3392], ["Cu", "1d", 0.5, 0.5, 0.5], ["Zn", "2h", 0.5, 0.5, 0.1699]]}}, "notes_on_the_results": {"notes": ["The magnetic order is undecided, since the lowest states are too close to rank with confidence."]}, "run_times": {"relaxation_and_ground_state": ["The learned potential PET-MAD, first guess at the structure, which DFT may not use (6 atoms): 16 s on 4 vCPUs (AMD EPYC).", "r²SCAN single point, 12 runs: from 6 s (6 atoms, 98 k-points, spin-polarised) to 42 s (6 atoms, 1,296 k-points, spin-polarised) on 4 vCPUs (AMD EPYC), summing to 3.7 min.", "r²SCAN single point, 6 runs (spin-polarised): from 10 s (12 atoms, 256 k-points, light settings) to 30 s (24 atoms, 128 k-points, light settings) on 16 vCPUs (AMD EPYC), summing to 90 s.", "r²SCAN relaxation (6 atoms, 400 k-points, spin-polarised, 5 steps): 20 s on 4 vCPUs (AMD EPYC).", "r²SCAN relaxation, 5 runs (spin-polarised): from 14 s (6 atoms, 972 k-points, 4 steps) to 45 s (12 atoms, 648 k-points, 5 steps) on 16 vCPUs (AMD EPYC), summing to 1.8 min.", "r²SCAN single point, 4 runs (12 atoms, 256 k-points, spin-polarised, light settings): 5.0 to 6.0 min each on 4 vCPUs (AMD EPYC), summing to 22 min.", "r²SCAN single point with band energies (12 atoms, 648 k-points, bands at 147 k-points, spin-polarised): 28 s on 16 vCPUs (AMD EPYC).", "Together these used 2.8 vCPU-hours."]}}